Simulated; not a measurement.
{"title": "Selective deposition: a molecule's loss from a full layer of hexyne [3-hexyne] on amorphous TiO₂ with 4.1 OH per nm², by H₂ [hydrogen]", "notation": "A star marks what is bound to the surface. Where an atom or a bond is called the face's, it may be the layer's.", "scope": "Only a few sorts of loss were searched, and “the by-product” is whatever leaves the layer. No other isomer of what leaves was searched.", "series": [{"series": "Selective deposition: a molecule's loss from a layer of hexyne [3-hexyne] on each surface, by H₂ [hydrogen]", "what_changes": "the surface"}, {"series": "Selective deposition: a molecule's loss from a layer of each inhibitor on amorphous TiO₂ with 4.1 OH per nm², by H₂ [hydrogen]", "what_changes": "the inhibitor"}, {"series": "Selective deposition: a molecule's loss from a layer of hexyne [3-hexyne] on amorphous TiO₂ with 4.1 OH per nm², by each co-reactant", "what_changes": "the co-reactant"}], "method": {"slab": "The slab is a free film of fixed area, which a learned potential quenched from the melt and r²SCAN+rVV10 relaxed. Its lower part is held, and its back is bare. r²SCAN+rVV10 chose the places of three split water molecules on top, and found none of the potential's annealed forms lower. It carries a layer of C₆H₁₁ from hexyne, held by C–O bonds, in place of some of the face's H (hexyne + H* → C₆H₁₁*), with 4 in the cell, or 2.7 per nm². Learned potentials proposed that packing, and it's full by our own criterion. For each sort of loss up to three molecules were tried, from the half that the potential finds better held (or the nearest pairs, for a disulfide), and the easiest is given. A weaker one may go sooner, and the last ones later. For this record DFT relaxed all but the 47 held atoms of the slab's 181 (Ti₃₆C₂₄H₄₆O₇₅), in a periodic cell of 13.00 by 13.00 Å at 120° (1.46 nm²) that is 30 Å high.", "dft": "Plane-wave PAW DFT, with a cutoff of 540 eV (around which the plane waves fade out), the Γ point alone, Gaussian smearing of 0.01 eV and a dipole correction. Each gas is one molecule in a box, at the same cutoff. Structures were converged on r²SCAN+rVV10's own forces, to 0.03 eV/Å unless a doubt says otherwise, by our optimiser, in which a learned potential only chooses the next point. Each energy is then a single point with a search for lower electronic states, magnetic ones included. The values in HSE06-D3(BJ), optB88-vdW, rev-vdW-DF2 and ωB97M-V are such single points on r²SCAN+rVV10's structures, and not those methods' own minima or saddles. ωB97M-V was run only where r²SCAN+rVV10 gives the slab a gap of over 1.2 eV in all the states concerned.", "search_for_poses": "The bound state is the lowest unreacted one that the searches for reactions met, so only places near the reacting sites were tried.", "search_for_reactions": "The sorts of reaction were chosen by rule, from the molecule's groups and the face's sites. Each was searched with the potential PET-MAD (PET-MAD-S 1.6, learned from r²SCAN without spin), with D3(BJ) added, from many docked starts at a few sites of each kind, by climbing from half-made bonds and by driving them. DFT followed the likeliest paths of the likeliest sorts, going by their tops and by how firmly their products are held. A product is its own path's, and a lower one may lie at another site. A saddle has a negative curvature in DFT, and was followed down on both sides. No barrier was searched for between the gas, the bound state and a path's own start. A lower path, or another reaction altogether, may exist.", "warnings": "The optimiser's points go through the program's interface for dynamics, which can warn of a trajectory's energy whenever the search jumps to an unrelated structure. A real change of electronic state at a given structure shows against its single point, and is then listed as a doubt.", "states": "All of these are r²SCAN+rVV10's, unless a key names another method. An atom's number is its place in the cell, and a bonded neighbour is any atom within about 1.3 times the sum of the covalent radii, which at a saddle can be a mere contact. Energies count from the surface before the step, with any arriving gas far away. An imaginary wavenumber is from DFT's curvature along a direction that the optimiser's model gave, so its size is a lower limit. A slab's gap and edges are those of the whole thin slab at its k-points, surface states and underside included, so they aren't the material's own. Where a molecule has no bound empty level, its LUMO is a state of its box. The dipole is the whole cell's, and is positive where its positive end is on top. Lists of vibrations hold the other atoms still, and so can give a smaller imaginary one. Positions are those of the molecule and the atoms that hold it, with the vacuum along +z."}, "known_errors": ["This method's transition states missed our check against measurements: r²SCAN+rVV10 put 18 of 19, mostly of small molecules on silicon and metals, lower against the gas than experiments do, and was off by 0.38 eV on average (76% of their mean size, or 3.7 decades in a rate at 250 °C), and rev-vdW-DF2 by 0.30 eV (59%). A second check judged r²SCAN+rVV10's mean errors by pass marks that we fixed beforehand. Its measurements are mostly of small molecules, and its desorptions mostly of weakly bound ones, near 200 K. The 55 free-energy barriers to desorption from metals were 22% off, mostly too high, which passes, but is no better than guessing one value for all (rev-vdW-DF2 was 30% off, mostly too low, and misses). Without Au and Ag r²SCAN+rVV10's error is 32%, which would miss. The 31 on bare oxides and graphite were 18% off, which passes (rev-vdW-DF2 was 29% off, and misses). The 20 prefactors of desorption were 1.5 decades off, mostly too high, which only just passes, but is no better than guessing one value for all. The 16 free-energy barriers to a first reaction on metals were 26% off, mostly too low, which misses (rev-vdW-DF2 was 26% off, mostly too low, and misses). The 14 free-energy barriers to a layer's decomposition on metals were 51% off, mostly too high, which misses, and is no better than guessing one value for all (rev-vdW-DF2 was 50% off, and misses). The worst was four times too high, in a perfect layer that left its fragments no free site, and 3 more layers gave no value. The 10 chances that a precursor reacts at a collision were 4.2 decades off, too high in 8, which misses, and is no better than guessing one value for all (rev-vdW-DF2 was 4.0 decades off, too high in 8, and misses). About half of those references are our estimates from the dose that saturates a face, whereas the calculation is for its best site. The 12 chances that H₂ or CH₄ reacts at a collision with a metal were 1.6 decades off, too high in 12, which passes (rev-vdW-DF2 was 1.0 decades off, too high in 10, and passes). The 43 full layers' densities were 27% off, which misses. On metals the outcome was right for 42 of 43 molecules that react on heating, and 18 of 27 that leave whole, which misses. Another 5 of its slowest cases hadn't ended. No rate was checked for a precursor of Mo, Ru or Hf, on a native oxide, or for any precursor on a layer.", "Outside the rates, energies are electronic ones, extrapolated to no smearing, with no zero-point, thermal or entropy terms and no spin–orbit coupling. They hold for this slab and coverage, and the slab's size wasn't varied for this case.", "The layer is one small, perfect patch, and its neighbours' rearranging adds noise to every energy. A molecule beside a gap, a step or an earlier loss may go much sooner. One that has made further bonds to the face or to its neighbours, which this layer leaves out, may go much later.", "These are calculated steps on ideal slabs, and no forecast of whether or where a film grows, even where the methods agree. A rule that we built on such steps called 22 of 50 published cases of selective deposition rightly (44%), where always saying “no selectivity” gets 25."], "doubts": ["The C₆H₁₂O that leaves is the enol. The ketone wasn't searched, and may leave sooner.", "Some of these results are doubtful; see the notes after them."], "binding": {"value": {"quantity": "adsorption energy, which is negative where it binds. With its sign turned it's the barrier to desorption, if none lies in the way of adsorption", "eV": {"r²SCAN+rVV10": -0.07, "HSE06-D3(BJ)": -0.09, "optB88-vdW": -0.1, "rev-vdW-DF2": -0.08}, "agreement": "The slab's 4 methods with dispersion agree on the sign, and span 0.03 eV, about a value near zero."}, "held_by": "no bond or hydrogen bond, going by distances", "shortest_distances_Å": {"its H to the face's C": 2.87}, "states": {"the surface alone": {"bonded_neighbours_Å": {"C117": "H114 1.09, C118 1.34, C116 1.49", "H124": "C116 1.10"}, "bader_charges_e": {"C117": -0.01, "H124": -0.03}, "gap_eV": {"r²SCAN+rVV10": 1.36, "HSE06-D3(BJ)": 2.24}, "band_edges_from_the_vacuum_eV": {"r²SCAN+rVV10": {"highest_filled": -5.01, "lowest_empty": -3.65}, "HSE06-D3(BJ)": {"highest_filled": -5.49, "lowest_empty": -3.25}}, "dipole_e_Å": 1.07}, "the free molecule": {"bonded_neighbours_Å": {"H182": "H183 0.74", "H183": "H182 0.74"}, "bader_charges_e": {"H182": 0.0, "H183": 0.0}, "homo_lumo_gap_eV": {"r²SCAN+rVV10": 10.91, "HSE06-D3(BJ)": 11.49}}, "the bound molecule": {"bonded_neighbours_Å": {"C117": "H114 1.09, C118 1.34, C116 1.49", "H124": "C116 1.10", "H182": "H183 0.75", "H183": "H182 0.75"}, "bader_charges_e": {"C117": -0.02, "H124": -0.02, "H182": -0.03, "H183": 0.02, "sum over the atoms from the gas": -0.01}, "gap_eV": {"r²SCAN+rVV10": 1.38, "HSE06-D3(BJ)": 2.26}, "dipole_e_Å": 1.05}}, "vibrations": {"method": "r²SCAN+rVV10, harmonic, with imaginary wavenumbers written as negative", "moving_atoms": "H2", "zero_point_energy_less_the_reactants_eV": 0.05, "wavenumbers_per_cm": [4359, 291, 254, 152, 133, 81]}, "positions_Å": "H114 -2.17 7.59 18.42; C116 -4.25 8.28 18.57; C117 -2.85 8.36 18.07; C118 -2.34 9.22 17.17; H124 -4.30 8.65 19.61; H182 -2.69 10.98 20.50; H183 -2.56 10.53 19.92"}, "reactions": [{"sort": "the group's replacement by the co-reactant", "equation": "C₆H₁₁O* + H₂ → C₆H₁₂O + H*", "reacting_bonds": {"where_the_path's_search_began": "at a Ti atom bonded to four O, for the first molecule that was tried", "bonds_to_form": ["H183–O109", "H182–Ti67"], "bonds_to_break": ["H182–H183"], "bonds_free_to_break_or_stay": ["O109–Ti67"]}, "outcome": "One saddle was found on the path.", "values": [{"quantity": "barrier, from the bound molecule to the highest saddle", "eV": {"r²SCAN+rVV10": 1.51, "HSE06-D3(BJ)": 1.56, "optB88-vdW": 1.64, "rev-vdW-DF2": 1.58}, "agreement": "The slab's 4 methods with dispersion span 0.13 eV, or 9% of r²SCAN+rVV10's value."}, {"quantity": "energy of the highest saddle, from the reactants apart", "eV": {"r²SCAN+rVV10": 1.45, "HSE06-D3(BJ)": 1.47, "optB88-vdW": 1.54, "rev-vdW-DF2": 1.51, "ωB97M-V": 1.51}, "agreement": "The slab's 5 methods with dispersion agree on the sign, and span 0.09 eV, or 6% of r²SCAN+rVV10's value."}, {"quantity": "reaction energy with all the products on the surface, from the reactants apart", "eV": {"r²SCAN+rVV10": 1.2, "HSE06-D3(BJ)": 1.12, "optB88-vdW": 1.27, "rev-vdW-DF2": 1.26, "ωB97M-V": 1.01}, "agreement": "The slab's 5 methods with dispersion agree on the sign, and span 0.26 eV, or 22% of r²SCAN+rVV10's value."}, {"quantity": "reaction energy with the by-product in the gas, from the reactants apart", "eV": {"r²SCAN+rVV10": 2.09, "HSE06-D3(BJ)": 2.08, "optB88-vdW": 2.37, "rev-vdW-DF2": 2.06, "ωB97M-V": 1.98}, "agreement": "The slab's 5 methods with dispersion agree on the sign, and span 0.39 eV, or 19% of r²SCAN+rVV10's value."}, {"quantity": "desorption energy of the by-product, which includes the surface's relaxation afterwards, with no barrier searched for", "eV": {"r²SCAN+rVV10": 0.89, "HSE06-D3(BJ)": 0.96, "optB88-vdW": 1.1, "rev-vdW-DF2": 0.79, "ωB97M-V": 0.97}, "agreement": "The slab's 5 methods with dispersion agree on the sign, and span 0.31 eV, or 35% of r²SCAN+rVV10's value."}], "states": [{"state": "the path's start", "is": "a minimum", "energy_eV": -0.05, "lengths_Å": {"H183–O109": 2.98, "H182–Ti67": 4.66, "H182–H183": 0.74, "O109–Ti67": 1.82}, "bonded_neighbours_Å": {"Ti67": "O38 1.80, O109 1.82, O74 1.83, O24 1.85", "O109": "C135 1.36, Ti67 1.82", "H182": "H183 0.74", "H183": "H182 0.74"}, "bader_charges_e": {"Ti67": 2.28, "O109": -1.18, "H182": -0.02, "H183": 0.01, "sum over the atoms from the gas": -0.01}, "gap_eV": {"r²SCAN+rVV10": 1.36, "HSE06-D3(BJ)": 2.24}, "dipole_e_Å": 1.05}, {"state": "the saddle", "is": "a saddle", "energy_eV": 1.45, "lengths_Å": {"H183–O109": 1.15, "H182–Ti67": 1.87, "H182–H183": 1.1, "O109–Ti67": 2.1}, "angles_deg": {"H182–H183–O109": 148, "Ti67–O109–H183": 68, "H183–H182–Ti67": 79, "O109–Ti67–H182": 66}, "imaginary_wavenumber_per_cm": 857, "bonded_neighbours_Å": {"Ti67": "O38 1.78, O24 1.85, O74 1.86, O109 2.10, H182 1.87, H183 1.97", "O109": "H183 1.15, C135 1.37, Ti67 2.10", "H182": "Ti67 1.87", "H183": "O109 1.15, Ti67 1.97"}, "bader_charges_e": {"Ti67": 2.25, "O109": -1.21, "H182": -0.43, "H183": 0.45}, "gap_eV": {"r²SCAN+rVV10": 1.38, "HSE06-D3(BJ)": 2.27}, "dipole_e_Å": 1.14}, {"state": "the path's end", "is": "a minimum", "energy_eV": 1.2, "lengths_Å": {"H183–O109": 0.98, "H182–Ti67": 1.72, "H182–H183": 2.38, "O109–Ti67": 2.25}, "bonded_neighbours_Å": {"Ti67": "H182 1.72, O38 1.78, O24 1.84, O74 1.92, O109 2.25", "O109": "H183 0.98, C135 1.40, Ti67 2.25", "H182": "Ti67 1.72", "H183": "O109 0.98"}, "bader_charges_e": {"Ti67": 2.19, "O109": -1.22, "H182": -0.46, "H183": 0.63}, "gap_eV": {"r²SCAN+rVV10": 1.4, "HSE06-D3(BJ)": 2.3}, "dipole_e_Å": 1.21}, {"state": "the surface after the step", "is": "a minimum", "lengths_Å": {"H182–Ti67": 1.71}, "bonded_neighbours_Å": {"Ti67": "H182 1.71, O38 1.81, O24 1.84, O74 1.84, O92 2.47", "H182": "Ti67 1.71"}, "bader_charges_e": {"Ti67": 2.17, "H182": -0.47}, "gap_eV": {"r²SCAN+rVV10": 1.34, "HSE06-D3(BJ)": 2.24}, "band_edges_from_the_vacuum_eV": {"r²SCAN+rVV10": {"highest_filled": -5.11, "lowest_empty": -3.76}, "HSE06-D3(BJ)": {"highest_filled": -5.57, "lowest_empty": -3.34}}, "dipole_e_Å": 0.97}, {"state": "the leaving gas", "is": "a molecule of C₆H₁₂O", "lengths_Å": {"H183–O109": 0.96}, "bonded_neighbours_Å": {"O109": "H183 0.96, C135 1.37", "H183": "O109 0.96"}, "bader_charges_e": {"O109": -1.15, "H183": 0.57}, "homo_lumo_gap_eV": {"r²SCAN+rVV10": 5.05, "HSE06-D3(BJ)": 5.33}}], "vibrations_at_its_top": {"method": "r²SCAN+rVV10, harmonic, with imaginary wavenumbers written as negative", "moving_atoms": "C6H13OTi", "zero_point_energy_less_the_reactants_eV": 0.11, "wavenumbers_per_cm": [3118, 3111, 3101, 3095, 3081, 3076, 3051, 3025, 3008, 2997, 2978, 1941, 1705, 1586, 1499, 1495, 1486, 1485, 1480, 1459, 1401, 1388, 1373, 1336, 1314, 1292, 1281, 1258, 1209, 1142, 1097, 1087, 1078, 1065, 1037, 984, 922, 850, 813, 802, 770, 602, 573, 510, 455, 432, 402, 350, 336, 325, 294, 259, 206, 175, 152, 111, 104, 92, 77, 56, 45, 32, -856]}, "positions_Å": {"the saddle": "O24 6.68 8.04 15.65; O38 4.02 8.88 16.43; Ti67 4.99 7.43 16.12; O74 4.34 6.81 14.49; O109 3.85 6.05 17.20; H131 1.60 7.15 17.11; C132 0.24 7.33 19.76; C133 0.41 6.20 18.74; C134 1.63 6.40 17.90; C135 2.81 5.78 18.06; C136 3.18 4.76 19.09; C137 3.84 3.52 18.49; H138 1.10 7.36 20.43; H139 -0.66 7.19 20.36; H140 0.17 8.29 19.25; H141 -0.47 6.16 18.09; H142 0.45 5.24 19.25; H143 3.87 5.23 19.80; H144 2.29 4.49 19.66; H145 3.20 3.06 17.74; H146 4.04 2.78 19.27; H147 4.79 3.77 18.01; H182 5.75 6.91 17.75; H183 4.83 6.31 17.73", "the surface after the step": "O24 6.76 8.00 15.69; O38 4.05 8.88 16.35; Ti67 5.05 7.42 16.02; O74 4.21 6.78 14.51; O92 5.85 5.11 15.61; H182 4.79 6.66 17.53"}}, {"sort": "the group's removal with the co-reactant", "equation": "C₆H₁₁* + H₂ → C₆H₁₂ + H*", "reacting_bonds": {"where_the_path's_search_began": "with its hydrogen going to an O atom bonded to one C and one Ti, for the first molecule that was tried", "bonds_to_form": ["C135–H182", "H183–O109"], "bonds_to_break": ["H182–H183", "C135–O109"]}, "outcome": "Two saddles were found on the path.", "values": [{"quantity": "barrier, from the bound molecule to the highest saddle", "eV": {"r²SCAN+rVV10": 3.04, "HSE06-D3(BJ)": 3.21, "optB88-vdW": 3.13, "rev-vdW-DF2": 3.06}, "agreement": "The slab's 4 methods with dispersion span 0.17 eV, or 6% of r²SCAN+rVV10's value."}, {"quantity": "energy of the highest saddle, from the reactants apart", "eV": {"r²SCAN+rVV10": 2.98, "HSE06-D3(BJ)": 3.12, "optB88-vdW": 3.03, "rev-vdW-DF2": 2.98}, "agreement": "The slab's 4 methods with dispersion agree on the sign, and span 0.14 eV, or 5% of r²SCAN+rVV10's value."}, {"quantity": "reaction energy with all the products on the surface, from the reactants apart", "eV": {"r²SCAN+rVV10": -0.79, "HSE06-D3(BJ)": -0.86, "optB88-vdW": -0.69, "rev-vdW-DF2": -0.66}, "agreement": "The slab's 4 methods with dispersion agree on the sign, and span 0.20 eV, or 25% of r²SCAN+rVV10's value."}, {"quantity": "reaction energy with the by-product in the gas, from the reactants apart", "eV": {"r²SCAN+rVV10": -0.21, "HSE06-D3(BJ)": -0.19, "optB88-vdW": 0.12, "rev-vdW-DF2": -0.15}, "agreement": "The slab's 4 methods with dispersion disagree on the sign, and span 0.33 eV, or 157% of r²SCAN+rVV10's value."}, {"quantity": "desorption energy of the by-product, which includes the surface's relaxation afterwards, with no barrier searched for", "eV": {"r²SCAN+rVV10": 0.58, "HSE06-D3(BJ)": 0.67, "optB88-vdW": 0.8, "rev-vdW-DF2": 0.52}, "agreement": "The slab's 4 methods with dispersion agree on the sign, and span 0.28 eV, or 48% of r²SCAN+rVV10's value."}], "notes": ["Where two minima follow each other on the path, the saddle between them wasn't located. They can differ in conformation or in bonding."], "states": [{"state": "saddle 1", "is": "a saddle", "energy_eV": 2.98, "lengths_Å": {"C135–H182": 1.67, "H183–O109": 1.11, "H182–H183": 1.23, "C135–O109": 1.46}, "angles_deg": {"H183–H182–C135": 72, "O109–C135–H182": 81, "H182–H183–O109": 122, "C135–O109–H183": 85}, "imaginary_wavenumber_per_cm": 1609, "bonded_neighbours_Å": {"O109": "H183 1.11, C135 1.46, Ti67 1.99", "C135": "C134 1.37, C136 1.50, O109 1.46", "H182": "none", "H183": "O109 1.11"}, "bader_charges_e": {"O109": -1.14, "C135": 0.38, "H182": -0.33, "H183": 0.49}, "gap_eV": {"r²SCAN+rVV10": 0.94, "HSE06-D3(BJ)": 1.68}, "dipole_e_Å": 0.92, "other_bonds_since_the_reactants": "Ti67–C134 formed"}, {"state": "the path's end", "is": "a minimum", "energy_eV": -0.79, "lengths_Å": {"C135–H182": 1.09, "H183–O109": 0.97, "H182–H183": 4.8, "C135–O109": 4.11}, "bonded_neighbours_Å": {"O109": "H183 0.97, Ti67 1.81", "C135": "H182 1.09, C134 1.33, C136 1.50", "H182": "C135 1.09", "H183": "O109 0.97"}, "bader_charges_e": {"O109": -1.15, "C135": -0.04, "H182": -0.01, "H183": 0.61}, "gap_eV": {"r²SCAN+rVV10": 1.33, "HSE06-D3(BJ)": 2.21}, "dipole_e_Å": 0.92}, {"state": "the surface after the step", "is": "a minimum", "lengths_Å": {"H183–O109": 0.97}, "bonded_neighbours_Å": {"O109": "H183 0.97, Ti67 1.81", "H183": "O109 0.97"}, "bader_charges_e": {"O109": -1.15, "H183": 0.61}, "gap_eV": {"r²SCAN+rVV10": 1.33, "HSE06-D3(BJ)": 2.22}, "band_edges_from_the_vacuum_eV": {"r²SCAN+rVV10": {"highest_filled": -5.1, "lowest_empty": -3.77}, "HSE06-D3(BJ)": {"highest_filled": -5.59, "lowest_empty": -3.37}}, "dipole_e_Å": 0.98}]}], "rates": {"about": "Rates are by transition-state theory, from each named method's energies on r²SCAN+rVV10's structures, with a value for each temperature. The spread is the range of the methods' logarithms. rev-vdW-DF2 and optB88-vdW are close kin, so their agreement shows little. Gases are ideal, with their translation, rigid rotation, symmetry number and spin. Calculated vibrations are r²SCAN+rVV10's harmonic ones, of the whole molecule and of the surface's light atoms that it engages. A small imaginary one counts as real, and any under 50 cm⁻¹ is raised to that. Estimated vibrations come from a rule of ours, which turns a gas's rigid motions into soft vibrations and is fitted to calculated ones, so their prefactors are only typical ones. On 919 calculated states, most of them outside that fit, it misses the free energy's thermal part by 12% on average (about 13-fold in a rate at 280 °C), and by far more with bulky ligands, so it's shifted to match a like calculated state where there is one. Every site is taken to cover 0.2 nm², to match the calculated one, to ignore its neighbours and to trap each molecule that strikes it while it's empty. Desorption follows from that by detailed balance. “At once” marks a constant over kT/h, about 10¹³ s⁻¹, where this theory fails and no spread is given. A reaction's rate is how fast an unreacted site is converted for good, if that were its only reaction. A layer's group that leaves as a molecule counts as lost only once it's in the gas. The rate includes the wait for a molecule, so it can't exceed the collisions, and methods that all reach that limit may still differ on the barrier. Tunnelling, other conformers and a weakly bound molecule's free gliding are left out, so the spread isn't the whole error. These are single steps on an ideal face, and not rates of growth.", "celsius": [150, 250, 350, 450], "gas_pressure_Pa": 10, "log10_collisions_with_a_site_per_second": [5.3, 5.2, 5.2, 5.1], "the_whole_molecule": {"vibrations": "calculated", "entropy_of_adsorption_J_per_mol_K_at_250_C_and_1_bar": -72, "desorption": {"log10_prefactor_per_second_at_250_C": 12.7, "arrhenius_activation_energy_eV_at_250_C": {"optB88-vdW": 0.01}, "log10_rate_constant_per_second": {"r²SCAN+rVV10": ["at once", 13.0, 12.9, 12.9], "rev-vdW-DF2": [12.9, 12.9, 12.9, 12.8], "optB88-vdW": [12.6, 12.6, 12.6, 12.6], "HSE06-D3(BJ)": [12.8, 12.8, 12.8, 12.7], "spread": [null, 0.4, 0.3, 0.3]}}, "log10_share_of_sites_taken_if_it_did_not_react": {"r²SCAN+rVV10": [-7.8, -7.8, -7.8, -7.7], "rev-vdW-DF2": [-7.7, -7.7, -7.7, -7.7], "optB88-vdW": [-7.3, -7.4, -7.5, -7.5], "HSE06-D3(BJ)": [-7.5, -7.6, -7.6, -7.6], "spread": [0.5, 0.4, 0.3, 0.2]}}, "reactions": [{"equation": "C₆H₁₁O* + H₂ → C₆H₁₂O + H*", "vibrations": "calculated", "over_its_transition_state_from_the_bound_molecule": {"log10_prefactor_per_second_at_250_C": 10.1, "arrhenius_activation_energy_eV_at_250_C": {"r²SCAN+rVV10": 1.48, "rev-vdW-DF2": 1.55, "optB88-vdW": 1.61, "HSE06-D3(BJ)": 1.53}, "log10_rate_constant_per_second": {"r²SCAN+rVV10": [-7.6, -4.2, -1.9, -0.3], "rev-vdW-DF2": [-8.5, -4.9, -2.5, -0.8], "optB88-vdW": [-9.1, -5.4, -3.0, -1.2], "HSE06-D3(BJ)": [-8.1, -4.7, -2.3, -0.6], "spread": [1.5, 1.2, 1.1, 0.9]}}, "log10_reverse_rate_constant_per_second": {"r²SCAN+rVV10": [11.3, 11.6, 11.9, 12.0], "rev-vdW-DF2": [11.3, 11.6, 11.9, 12.0], "optB88-vdW": [11.1, 11.5, 11.7, 11.9], "HSE06-D3(BJ)": [10.1, 10.6, 11.0, 11.3], "ωB97M-V": [8.3, 9.2, 9.8, 10.3], "spread": [3.0, 2.4, 2.1, 1.7]}, "desorption_of_its_by_product": {"log10_prefactor_per_second_at_250_C": 18.1, "arrhenius_activation_energy_eV_at_250_C": {"r²SCAN+rVV10": 0.79, "rev-vdW-DF2": 0.69, "optB88-vdW": 0.99, "HSE06-D3(BJ)": 0.85, "ωB97M-V": 0.87}, "log10_rate_constant_per_second": {"r²SCAN+rVV10": [8.7, 10.5, 11.7, 12.6], "rev-vdW-DF2": [9.9, 11.5, 12.6, "at once"], "optB88-vdW": [6.3, 8.6, 10.1, 11.2], "HSE06-D3(BJ)": [8.0, 9.9, 11.2, 12.1], "ωB97M-V": [7.8, 9.8, 11.1, 12.0], "spread": [3.6, 2.9, 2.5, null]}}, "log10_chance_that_a_colliding_molecule_reacts_before_it_leaves": {"r²SCAN+rVV10": [-23.2, -18.3, -15.2, -13.3], "rev-vdW-DF2": [-22.8, -18.2, -15.5, -13.6], "optB88-vdW": [-26.5, -21.0, -17.2, -14.6], "HSE06-D3(BJ)": [-23.0, -18.2, -15.3, -13.4], "spread": [3.7, 2.8, 2.0, 1.3]}, "log10_rate_per_site_per_second_if_it_were_the_only_reaction": {"r²SCAN+rVV10": [-18.0, -13.1, -10.1, -8.1], "rev-vdW-DF2": [-17.5, -13.0, -10.3, -8.5], "optB88-vdW": [-21.3, -15.8, -12.1, -9.5], "HSE06-D3(BJ)": [-17.8, -13.0, -10.1, -8.3], "spread": [3.8, 2.8, 2.0, 1.4]}}, {"equation": "C₆H₁₁* + H₂ → C₆H₁₂ + H*", "vibrations": "calculated and estimated", "over_its_transition_state_from_the_bound_molecule": {"log10_prefactor_per_second_at_250_C": 10.1, "log10_rate_constant_per_second": {"r²SCAN+rVV10": [-25.8, -19.0, -14.3, -11.0], "rev-vdW-DF2": [-26.0, -19.1, -14.4, -11.1], "optB88-vdW": [-26.9, -19.8, -15.1, -11.6], "HSE06-D3(BJ)": [-27.8, -20.6, -15.7, -12.1], "spread": [2.0, 1.6, 1.4, 1.1]}}, "log10_rate_per_site_per_second_if_it_were_the_only_reaction": {"r²SCAN+rVV10": [-33.6, -26.7, -22.1, -18.7], "rev-vdW-DF2": [-33.7, -26.8, -22.1, -18.7], "optB88-vdW": [-34.3, -27.3, -22.5, -19.1], "HSE06-D3(BJ)": [-35.3, -28.1, -23.3, -19.7], "spread": [1.7, 1.4, 1.2, 1.0]}}]}, "notes_on_the_results": {"doubts": ["This is one patch of 1.5 nm² of one glass, whose sites differ from each other and from other patches'. It has a hollow about 5 Å deep. In r²SCAN+rVV10 its three water molecules gain 1.35, 1.05 and 0.44 eV in turn, so the last is too weakly bound to stay even in moist air, and the second would probably desorb in a hot, dry reactor.", "The layer is crowded, in that its weakest molecule gains 0.5 eV less than a lone one in r²SCAN+rVV10. Any one molecule's loss can relieve that, so a fast loss may only thin the layer."]}, "run_times": ["r²SCAN+rVV10 relaxation, with the learned potential PET-MAD choosing the steps, 11 runs (164 to 183 atoms): 54 to 183 s each on 16 vCPUs (AMD EPYC, Intel Xeon).", "r²SCAN+rVV10 single point, with a search for lower electronic states, 20 runs (164 to 183 atoms): 184 to 390 s each on 16 vCPUs (AMD EPYC, Intel Xeon).", "r²SCAN+rVV10 relaxation of a molecule in the DFT code, with the learned potential PET-MAD choosing the steps, 3 runs (2 to 19 atoms): 13 to 46 s each on 8 vCPUs (AMD EPYC).", "r²SCAN+rVV10 single point of a molecule in the DFT code, with a search for lower electronic states, 3 runs (2 to 19 atoms): 18 to 52 s each on 8 vCPUs (AMD EPYC).", "search for the step's paths with the learned potential PET-MAD and D3(BJ), 2 runs (183 atoms): 3,358 to 6,272 s each on 32 vCPUs (AMD EPYC).", "r²SCAN+rVV10 search for saddles and their ends in the DFT code, with the learned potential PET-MAD choosing the steps, 2 runs (183 atoms): 1,414 to 2,412 s each on 16 vCPUs (AMD EPYC).", "anneals by molecular dynamics, and relaxations with a learned potential, and not DFT, 2 runs (164 to 165 atoms): 58 to 91 s each on one shared H100.", "rev-vdW-DF2 single point of a molecule in the DFT code, with a search for lower electronic states, 3 runs (2 to 19 atoms): 10 to 35 s each on 8 vCPUs (AMD EPYC).", "optB88-vdW single point of a molecule in the DFT code, with a search for lower electronic states, 3 runs (2 to 19 atoms): 10 to 36 s each on 8 vCPUs (AMD EPYC).", "HSE06-D3(BJ) single point of a molecule in the DFT code, with a search for lower electronic states, 2 runs (2 to 18 atoms): 9 to 36 s each on 8 vCPUs (AMD EPYC, Intel Xeon).", "ωB97M-V single point of a molecule in the DFT code, with a search for lower electronic states (2 atoms): 25 s on 8 vCPUs (AMD EPYC).", "HSE06-D3(BJ) single point of a molecule in the DFT code, with a search for lower electronic states (19 atoms): 9 s on one H200.", "ωB97M-V single point of a molecule in the DFT code, with a search for lower electronic states (19 atoms): 13 s on one H200.", "rev-vdW-DF2 single point, with a search for lower electronic states (181 atoms): 119 s on 16 vCPUs (Intel Xeon).", "optB88-vdW single point, with a search for lower electronic states (181 atoms): 61 s on 16 vCPUs (AMD EPYC).", "HSE06-D3(BJ) single point, with a search for lower electronic states (181 atoms): 19 s on one H200.", "ωB97M-V single point, with a search for lower electronic states (181 atoms): 55 s on one H200.", "rev-vdW-DF2 single points on 4 structures in the DFT code, with a search for lower electronic states (183 atoms): 289 s on 16 vCPUs (AMD EPYC).", "optB88-vdW single points on 4 structures in the DFT code, with a search for lower electronic states (183 atoms): 232 s on 16 vCPUs (AMD EPYC).", "HSE06-D3(BJ) single points on 4 structures in the DFT code, with a search for lower electronic states (183 atoms): 78 s on one H200.", "ωB97M-V single points on 4 structures in the DFT code, with a search for lower electronic states (183 atoms): 203 s on one H200.", "rev-vdW-DF2 single points on 5 structures in the DFT code, with a search for lower electronic states (183 atoms): 431 s on 16 vCPUs (AMD EPYC).", "optB88-vdW single points on 5 structures in the DFT code, with a search for lower electronic states (183 atoms): 367 s on 16 vCPUs (AMD EPYC).", "HSE06-D3(BJ) single points on 5 structures in the DFT code, with a search for lower electronic states (183 atoms): 92 s on one H200.", "r²SCAN+rVV10 force constants by finite differences in the DFT code, 12 runs (164 to 183 atoms): 92 to 1,823 s each on 16 vCPUs (AMD EPYC, Intel Xeon).", "r²SCAN+rVV10 force constants by finite differences in the DFT code, 2 runs (2 to 19 atoms): 25 to 576 s each on 8 vCPUs (AMD EPYC)."]}